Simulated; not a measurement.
{"formula": "LiU3O8", "space_group": "Amm2", "property": "lattice thermal conductivity", "of": {"temperature_K": 600}, "method": {"name": "the phonons' Boltzmann equation with three-phonon, four-phonon and isotope scattering but none by spins, and wave-like tunnelling between branches, on forces from r²SCAN+U", "program": "The DFT code, phono3py 4.13 and FourPhonon 1.3, with our own scripts for the force constants"}, "notes": ["The crystal is taken as perfectly ordered, and any mixing of its elements on one kind of site, as in a solid solution, would usually lower the conductivity, and greatly if their masses differ widely.", "The conductivity is a mean over directions, for the perfect lattice as it is at 0 K, whether or not that survives to this temperature.", "The force constants were fitted to the forces in 58 randomly displaced supercells, with Born charges found by perturbation theory with PBEsol+U, on the crystal as relaxed in that, with a U of 4 eV on uranium.", "The forces are those of the antiferromagnetic state that was calculated, at 0 K. Heat that the spins carry is left out, and so is their scattering of phonons. That scattering would lower the lattice's part, above all where the spins are disordered. In our test at 300 K, MnF₂, MnO and MnTe, and NiO and Fe₂O₃ with a U, came out at 0.7 to 1.4 times their measured conductivities, but Cr₂O₃ at 3.4 times.", "The strongest bonds set the cubic forces' share, which says little of a loosely held atom.", "The carriers' medians are weighted by the heat that each mode carries, and that of the free path needn't be the product of the other two. These medians follow whichever modes still carry the heat, so more scattering can raise them.", "The carriers' speed along a direction is only its part that way, and the figures that name no direction are of the mean.", "Branches are counted from the lowest at each wavevector.", "The phonons' mesh has 770 wavevectors, and a listed mode's share of the heat is that of all its equivalent wavevectors together. The modes nearest Γ also stand for the longer waves that the mesh misses, so their shares, and those of the lowest frequencies, depend on the mesh.", "Tunnelling between branches is in the conductivity, and is left out of the shares of the heat and of the medians.", "An element's sites are numbered in the order in which the structure lists them.", "The heat capacity and the diffusivity too are the vibrations' alone.", "Wavevectors q are in the reciprocal axes of the conventional cell. After ≡ comes the shortest equivalent one.", "The vibrations are calculated without spin–orbit coupling, which can shift them with such heavy atoms.", "The remaining notes are on the crystal's structure and ground state.", "The ground state's moments on uranium are the spins alone, without the orbital moments that spin–orbit coupling brings. The real moments on uranium, and their order, may be quite different, or they may vanish.", "In our tests on UO₂, CeO₂ and CeF₃, the gap in r²SCAN+U was about 1 to 3 eV too narrow (against the measured gaps in Chen and Kaltsoyannis, J. Phys. Chem. C 126, 11426, 2022; Lukens et al., Chemical Science, 2023; and Itoh et al., Journal of Luminescence, 2009).", "With spin–orbit coupling a gap in r²SCAN+U is usually too narrow, so it needn't be nearer the real one than the gap without.", "r²SCAN+U can choose the wrong magnetic order, or give one to a crystal that really has none."], "caution": "Some of these results are doubtful; see the notes after them.", "values": {"conductivity_W_per_m_K": 3.1, "conductivity_by_axis_W_per_m_K": {"a": 5.0, "b": 2.0, "c": 2.2}, "isotopically_pure_conductivity_W_per_m_K": 3.1, "conductivity_in_100_nm_grains_W_per_m_K": 2.6, "conductivity_by_axis_within_one_100_nm_grain_W_per_m_K": {"a": 4.2, "b": 1.6, "c": 1.9}, "frequency_below_which_heat_is_carried_in_100_nm_grains_cm-1": {"50%": 70, "90%": 257}, "percent_of_heat_by_the_lowest_three_branches_in_100_nm_grains": 60, "lattice_thermal_diffusivity_mm2_per_s": 1.1, "isochoric_heat_capacity_MJ_per_m3_K": 2.73, "heat_carriers": {"median_free_path_nm": 11, "median_speed_km_per_s": 2.8, "median_lifetime_ps": 3.3, "percent_of_heat_capacity_that_carries_half_the_heat": 1.1}, "heat_carriers_along_the_best_direction": {"median_speed_km_per_s": 3.5, "median_lifetime_ps": 3.2, "percent_of_heat_capacity_that_carries_half_the_heat": 0.69}, "heat_carriers_along_the_worst_direction": {"median_speed_km_per_s": 1.9, "median_lifetime_ps": 4.3, "percent_of_heat_capacity_that_carries_half_the_heat": 0.35}, "frequency_below_which_heat_is_carried_cm-1": {"50%": 65, "90%": 202}, "percent_of_heat_by_frequency_cm-1": {"0 to 50": 30, "50 to 100": 46, "100 to 150": 11, "150 to 200": 3, "200 to 250": 2, "250 to 300": 1, "300 to 350": 1, "350 to 400": 1, "400 to 450": 1, "over 450": 4}, "percent_of_heat_by_branch": {"1": 23, "2": 31, "3": 13, "4": 5, "5": 6, "6": 5, "7 to 36": 16}, "modes_that_carry_the_most_heat": [{"branch": 2, "at": "q = (1/11, 0, 0)", "equivalent_wavevectors": 2, "frequency_cm-1": 17, "speed_km_per_s": 2.4, "lifetime_ps": 88, "percent_of_heat": 2.6}, {"branch": 1, "at": "q = (0, 1/5, 0)", "equivalent_wavevectors": 2, "frequency_cm-1": 11, "speed_km_per_s": 1.9, "lifetime_ps": 180, "percent_of_heat": 2.5}, {"branch": 1, "at": "q = (0, 0, 1/7)", "equivalent_wavevectors": 2, "frequency_cm-1": 14, "speed_km_per_s": 2.0, "lifetime_ps": 110, "percent_of_heat": 2.2}, {"branch": 1, "at": "q = (1/11, 0, 0)", "equivalent_wavevectors": 2, "frequency_cm-1": 15, "speed_km_per_s": 2.1, "lifetime_ps": 93, "percent_of_heat": 2.2}, {"branch": 1, "at": "q = (0, 1/5, 1/7)", "equivalent_wavevectors": 4, "frequency_cm-1": 18, "speed_km_per_s": 1.9, "lifetime_ps": 67, "percent_of_heat": 2.1}, {"branch": 3, "at": "q = (1/11, 1/5, 0)", "equivalent_wavevectors": 4, "frequency_cm-1": 54, "speed_km_per_s": 6.5, "lifetime_ps": 4.8, "percent_of_heat": 1.7}, {"branch": 3, "at": "q = (1/11, 0, 0)", "equivalent_wavevectors": 2, "frequency_cm-1": 52, "speed_km_per_s": 6.8, "lifetime_ps": 6.5, "percent_of_heat": 1.6}, {"branch": 3, "at": "q = (1/11, 0, 1/7)", "equivalent_wavevectors": 4, "frequency_cm-1": 56, "speed_km_per_s": 6.1, "lifetime_ps": 4.7, "percent_of_heat": 1.5}], "heat_capacity_weighted_anharmonic_linewidth_percent_of_frequency": 7.6, "cubic_forces_at_classical_thermal_displacements_percent_of_harmonic": 19, "four_phonon_percent_of_heat_carrying_phonons_scattering": 14, "tunnelling_percent_of_conductivity": 20}, "structure": {"cell": {"a": 4.208, "b": 11.951, "c": 6.843}, "sites": [["Li", "2a", 0, 0, 0], ["U", "2b", 0.5, 0, 0.3531], ["U", "4e", 0.5, 0.1786, 0.8751], ["O", "2a", 0, 0, 0.3031], ["O", "2b", 0.5, 0, 0.961], ["O", "4d", 0, 0.1587, 0.888], ["O", "4e", 0.5, 0.1261, 0.5761], ["O", "4e", 0.5, 0.1673, 0.2026]], "relaxed_in": "r²SCAN+U (U = 1 eV on uranium)", "starting_structure": "a calculated one from the Materials Project"}, "ground_state": {"method": "r²SCAN+U", "program": "dft", "energy_above_hull_meV_per_atom": 2, "magnetic_order": "antiferromagnetic"}, "notes_on_the_results": {"notes": ["The conductivity would be 14% higher without four-phonon scattering, and 1% lower in the relaxation-time approximation.", "Our own correction for the longest sound waves, which phono3py's mesh samples poorly, gives 8% of the conductivity.", "The grains' walls are taken to scatter every phonon. The conductivity in grains includes 0.60 W/(m K) of tunnelling, which was calculated again with the walls' scattering added to the modes' widths. The values by axis within one grain include tunnelling.", "Tunnelling isn't calculated again for the mean values without four-phonon scattering and with one isotope of each element, but is held at 0.60 W/(m K).", "By the fitted force constants, the lowest optical mode at Γ is 84 cm⁻¹, moving the atoms mostly along a, with 95% of its kinetic energy on U (64% on U1 and 32% on U2); and the lowest mode of the waves that double the cell, at the zone-boundary point q = (0, 0, 1) ≡ (0, 1, 0), is 43 cm⁻¹, moving the atoms mostly along a, with 87% of its kinetic energy on U (45% on U2 and 43% on U1) and 12% on O. A mode can be low because its atoms are heavy, so these shares needn't show which atom is held most loosely.", "At 600 K its phonons are strongly damped. Heat then also shifts their frequencies, which is left out, and can change the value by a third or more.", "A separate calculation of its harmonic spectrum, by frozen waves, found no imaginary mode at its own wavevectors."], "on_the_method": {"known_error": "In our test of r²SCAN near 300 K on 7 crystals with such strongly damped phonons, it was typically a factor of 1.4 from the measured value, and mostly too low. None of those was a metal or a magnet, or held hydrogen."}}, "run_times": {"this_property": ["Drawing of randomly displaced supercells: 2 s on 4 vCPUs (AMD EPYC).", "r²SCAN+U single point, 62 runs (spin-polarised): from 55 s (72 atoms, 2 k-points) to 11 min (120 atoms, 4 k-points) on 16 vCPUs, summing to 4.2 h.", "PBEsol+U single point, 4 runs (24 atoms, spin-polarised): from 62 s (3×3×3 k-mesh, light settings) to 93 s (36 k-points) on 4 vCPUs (Intel Xeon), summing to 4.8 min.", "PBEsol+U single point (24 atoms, 144 k-points, spin-polarised): 38 s on 16 vCPUs (AMD EPYC).", "PBEsol+U search for the lowest filling of the orbitals, 2 runs (24 atoms, 12 k-points, spin-polarised, light settings): 39 s to 2.1 min each on 4 vCPUs (Intel Xeon).", "PBEsol+U relaxation (24 atoms, 36 k-points, spin-polarised, 8 steps): 1.9 min on 16 vCPUs (Intel Xeon).", "PBEsol+U single point with band energies, 2 runs (24 atoms, 144 k-points, spin-polarised): 30 s (bands at 15 k-points) and 1.8 min (bands at 53 k-points) on 16 vCPUs.", "PBEsol+U DFPT permittivity and Born charges with their ground state (24 atoms, 48 k-points, 4×4×4 k-mesh for the field's response in a reduced basis, spin-polarised): 4.1 min on 16 vCPUs (AMD EPYC).", "phono3py and FourPhonon, phonon Boltzmann transport with three-phonon scattering and randomly sampled four-phonon processes, after a fit of force constants to given forces (12 atoms, 770 three-phonon q-points): 4.5 min on 16 vCPUs (AMD EPYC).", "Together these used 71 vCPU-hours."]}}